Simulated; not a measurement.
{"formula": "Ag2GaAlO4", "space_group": "P-3m1", "property": "self-trapping of a carrier as a small polaron", "of": {"carrier": "electron"}, "method": {"name": "r²SCAN supercell at one k-point, searched from several distortions in PBEsol, with the carrier's self-interaction avoided by taking its energy from an orbital of the distorted, neutral cell and its forces from a run with a twentieth of it", "program": "VASP 6.6.1, with our DFT code for the permittivities", "known_error": "In 34 cases in oxides and halides, of which only three were free holes, it agreed with measurement on whether a carrier traps itself."}, "notes": ["A starting distortion around a single atom was calculated for Ag, and for no other element.", "Only a few of the crystal's bonds and sites were distorted, so a trap elsewhere isn't ruled out.", "The remaining notes are on the crystal's structure and ground state.", "r²SCAN puts Cu's and Ag's filled d levels too high, so such a compound's gap is typically 0.8 to 1.5 eV too narrow, and can close."], "values": {"trapping_energy_eV": 0.0}, "structure": {"cell": {"a": 2.931, "c": 12.349}, "sites": [["Ag", "2d", "1/3", "2/3", 0.253], ["Ga", "1a", 0, 0, 0], ["Al", "1b", 0, 0, 0.5], ["O", "2d", "1/3", "2/3", 0.0827], ["O", "2d", "1/3", "2/3", 0.4238]], "relaxed_in": "r²SCAN", "starting_structure": "a calculated one from the Open Quantum Materials Database"}, "ground_state": {"method": "r²SCAN", "program": "our DFT code", "energy_above_hull_meV_per_atom": 8, "magnetic_order": "none"}, "notes_on_the_results": {"notes": ["The supercell has 96 atoms, and its images lie 10.2 Å apart. In that cell, at one mean-value k-point, away from Γ, VASP relaxed two starting distortions with PBEsol, in which none bound the electron, and then the likeliest of them with r²SCAN. In r²SCAN, at that k-point, the undistorted cell's lowest empty orbital is 52% on Ag, 36% on O and 11% on Ga, counting only what lies within spheres about the atoms, which would miss much of it if it is s-like.", "No self-trapped electron was found. From the likeliest starting structure it spread too far to count as localised in both functionals, even when the forces that it exerts on the atoms were artificially increased. So the trapping energy is given as 0. A large polaron, wider than the cell, isn't ruled out."]}, "run_times": {"this_property": ["Our DFT code, r²SCAN single point (8 atoms, 128 k-points): 5 s on 4 vCPUs (AMD EPYC).", "Our DFT code, r²SCAN DFPT Γ-point phonons, permittivity and Born charges with their ground state (8 atoms, 225 k-points, further k-points of its own for the field's response): 18 s on 16 vCPUs (AMD EPYC)."]}}